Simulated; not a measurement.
{"formula": "Ba2MnTiS6", "space_group": "R-3m", "property": "magnetic ordering temperature, exchange couplings and magnons", "method": {"name": "r²SCAN fit to collinear orders' energies, with a classical Monte Carlo", "program": "The DFT code and UppASD 6.0.2", "known_error": "On insulators in our tests, it came within a quarter of the measured ordering temperature for 8 of 17, and was mostly too high."}, "notes": ["These values belong to the calculated collinear order, which may well not be the real one, and another order would have others.", "The couplings are from the energies of collinear orders, with the relaxed crystal held. 9 runs were made, in cells of up to 40 atoms. The k-meshes have 48 to 108 points.", "The Curie–Weiss temperature is much rougher than an ordering temperature, and can have the wrong sign where couplings compete.", "A coupling's neighbours are the number of such pairs that an atom of its first site has, on average.", "With the same couplings, quantum spins S would have mean-field and Curie–Weiss temperatures (S + 1)/S times as large as these classical ones.", "For Cr, Mn, Fe and Ni, r²SCAN's couplings are about 1.2 to 2.2 times too strong (judging by Alaei et al., arXiv:2504.15764). Classical spins order too low, which partly hides that in the temperature.", "An element's sites are numbered as they come in the structure.", "The remaining notes are on the crystal's structure and ground state.", "r²SCAN can choose the wrong magnetic order, or give one to a crystal that really has none."], "caution": "Some of these results are doubtful; see the notes after them.", "values": {"neel_temperature_K": null, "mean_field_temperature_K": 36, "curie_weiss_temperature_K": -6.3, "model_keeps_the_order": null, "magnon_bandwidth_meV": null, "mean_spins_with_what_they_induce_μB": {"Mn1": 3.0, "Mn2": 3.0}, "chief_couplings": [{"pair": "Mn1–Mn1", "distance_Å": 6.77, "neighbours": 6, "spins": "67% opposed", "J_meV": -2.52}, {"pair": "Mn2–Mn2", "distance_Å": 6.77, "neighbours": 6, "spins": "67% opposed", "J_meV": -2.43}, {"pair": "Mn1–Mn2", "distance_Å": 6.87, "neighbours": 6, "spins": "33% opposed", "J_meV": 2.2}]}, "structure": {"cell": {"a": 6.772, "c": 33.907}, "sites": [["Ba", "6c", 0, 0, 0.1223], ["Ba", "6c", 0, 0, 0.2955], ["Mn", "3a", 0, 0, 0], ["Mn", "3b", 0, 0, 0.5], ["Ti", "6c", 0, 0, 0.4142], ["S", "18h", 0.1602, 0.8398, 0.4586], ["S", "18h", 0.1633, 0.8367, 0.0406]], "relaxed_in": "r²SCAN", "starting_structure": "a calculated one from the Alexandria database"}, "ground_state": {"method": "r²SCAN", "program": "dft", "energy_above_hull_meV_per_atom": 55, "magnetic_order": "antiferromagnetic"}, "notes_on_the_results": {"notes": ["They are fitted to E = −Σ J e·e over pairs of unit vectors, so a positive J favours parallel spins. There are 3 couplings, out to 6.9 Å, which take in those of longer bonds. The fit misses the energies by 0.24 meV per spin, where those energies span 19 meV per spin. So large a misfit could hide weak couplings that matter, so the results are rough. In this method it is a metal, whose couplings can reach much further than these cells show, so the fit is rougher than an insulator's.", "All of one atom's couplings add up to: Mn1 +9.45, Mn2 +9.26 meV. In such a sum each counts as positive where it favours this order. In the model, parallel spins lie 5.5 meV per spin above this order, with the structure held.", "Cooled in UppASD, the model ends in a spiral or canted state, 0.01 meV per spin below this order. That gain is 0.3% of the cooled state's energy. In that state the Mn1–Mn2 pairs at 6.87 Å that are parallel in this order have a mean cosine of −0.03, and the Mn1–Mn2 pairs at 6.87 Å that are opposed in this order have a mean cosine of +0.96. The gain is under twice what the fit misses its own energies by, so it doesn't show which state is really lower.", "In a classical Monte Carlo (UppASD) the cooled state orders at 12 K, against 36 K in mean field. Since that state isn't the collinear order that was calculated, only the mean-field figure, which is nearly the same for both, is given as a value. Many other orders have almost the same energy, and the order in which the simulated sample began may only be frozen in, so the Monte Carlo's figure is an upper bound.", "The remaining notes are on the crystal's structure and ground state.", "Calculated moments can open a gap as narrow as this crystal's in one that is really a metal, as r²SCAN's do in TaSe₂, though a real gap may also be wider."]}, "run_times": {"this_property": ["r²SCAN single point, 9 runs (spin-polarised): from 8 s (20 atoms, 108 k-points) to 59 s (40 atoms, 48 k-points) on 16 vCPUs (AMD EPYC), summing to 5.1 min.", "UppASD, classical Heisenberg Monte Carlo temperature scan with the model's ground state and spin waves (4 spins and 24 couplings per cell, supercells of some thousands of spins): 59 s on 16 vCPUs (AMD EPYC).", "Together these used 97 vCPU-minutes."]}}